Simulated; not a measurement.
{"formula": "Ba3AmTa2O9", "space_group": "P-3m1", "property": "magnetic ground state among collinear orders", "method": {"name": "r²SCAN", "program": "dft", "known_error": "On compounds of Ce, Yb and the actinides in our tests, it told rightly whether a magnet has a net moment or is an antiferromagnet in 29 of 41, and gave moments to 30 of 43 that have no magnetic order."}, "notes": ["The moments are spins alone, and a site's is that within a sphere whose radius is about 0.4 of its atom's shortest bond.", "The values with spin–orbit coupling rest on a further run, with no atom moved and the spins started along c. All the others leave it out.", "The polarisation is averaged over about 0.1 eV.", "Nearly all the compounds of Am from which the hull is built are copies of like elements' compounds, so a missing competing phase is likelier than usual.", "A partly filled 5f shell has several states in r²SCAN, and a calculation can end in one that is up to 0.1 eV per atom above the lowest, with another gap and another ranking of the magnetic orders. In our tests against measurement, r²SCAN bound trivalent americium too weakly, by about 0.8 eV for each Am atom, and tetravalent by 0.4. So it can make americium divalent where it really isn't.", "The moments on americium are the spins alone, without the orbital moment. In trivalent americium, the usual kind, the orbital moment cancels the spin, so americium may really have no moment.", "Without a U, r²SCAN can turn an insulating oxide or halide with moments into a metal.", "r²SCAN can give a metal moments that are too large, or that the real one lacks, and can choose the wrong order."], "caution": "Some of these results are doubtful; see the notes after them.", "values": {"magnetic_order": "ferromagnetic", "kind_of_order_is_decided_in_this_method": true, "net_moment_μB_per_formula_unit": 7.0, "magnetisation_T": 0.35, "site_moments_μB": {"Am": 5.74, "Ta": 0.08}, "spin_polarisation_at_fermi_level_percent": 100, "whole_band_gap_of_the_insulating_spin_eV": 4.03, "with_spin_orbit": {"sizes_of_spin_moments_μB": {"Am": 5.5}, "net_spin_moment_μB_per_formula_unit": 6.81}, "without_it_on_the_same_k_points": {"sizes_of_spin_moments_μB": {"Am": 5.74}, "net_spin_moment_μB_per_formula_unit": 7.0}, "list_of_orders": [{"order": "parallel spins", "energy_meV_per_magnetic_atom": 0}, {"order": "spins opposed in 2/3 of the Am–Am pairs at 5.97 Å and all at 7.47 Å", "energy_meV_per_magnetic_atom": 4.1}, {"order": "spins opposed in 2/3 of the Am–Am pairs at 5.97 Å and none at 7.47 Å", "energy_meV_per_magnetic_atom": 6.7}, {"order": "spins opposed in 1/3 of the Am–Am pairs at 5.97 Å and all at 7.47 Å", "energy_meV_per_magnetic_atom": 9.8}]}, "structure": {"cell": {"a": 5.968, "c": 7.471}, "sites": [["Ba", "1a", 0, 0, 0], ["Ba", "2d", "1/3", "2/3", 0.3216], ["Am", "1b", 0, 0, 0.5], ["Ta", "2d", "1/3", "2/3", 0.8382], ["O", "3e", 0.5, 0, 0], ["O", "6i", 0.1785, 0.8215, 0.6942]], "relaxed_in": "r²SCAN", "starting_structure": "a guess, made by putting other elements into another crystal's structure, with its cell estimated from like compounds, by learned potentials and a fit to DFT's volumes"}, "ground_state": {"method": "r²SCAN", "program": "dft", "energy_above_hull_meV_per_atom": 8}, "notes_on_the_results": {"notes": ["By their coarse meshes of k-points, the list's energies can be several meV off.", "This is the lowest state found from 13 collinear starts. The list's distances and energies, per Am, are from rougher runs with fewer k-points, on the structure relaxed from parallel spins. With the full k-points, and relaxed only where that promised a gain, the best other state lies 4.7 meV per Am higher. The list leaves out further states, from +14.9 up.", "It is a half-metal, with its gap in the minority spin. r²SCAN puts the filled 5f levels of americium too high and the empty ones too low, which can close a gap, and then makes its magnetic order and spin polarisation unreliable.", "Spin–orbit coupling takes the ground state's density of states at the Fermi level from 0.22 to 0.08 per eV per atom."]}}